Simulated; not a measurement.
{"subject": "Segregation of As in place of Si to the coincidence interface of B20 CoSi(001) with Ta-terminated WC-type TaN(0001)", "series": ["Guests in place of Si at the coincidence interface of B20 CoSi(001) with Ta-terminated WC-type TaN(0001), in which the guest changes", "As in place of Si at the interfaces of CoSi (B20), in which the other material or the faces that meet changes"], "method": "Plane-wave PAW r²SCAN, at a cutoff of 510 eV, with no spin–orbit coupling, zero-point energy or entropy. The periodic cell has 307 sites and one guest for every 1.54 nm² of the interface, 8.8 Å from its images. Its size is fixed, and its second interface, whose atoms are held, is 11.5 Å away across the CoSi. The learned potential PET-MAD proposed forms at the interface from 97 starts. r²SCAN relaxed 13 of those forms, mostly the likeliest to be lowest. The perfect crystal, in a cell of 128 sites, was searched likewise. Throughout, the perfect crystal included, the guest replaces one Si atom. It may prefer another sort of site, which isn't compared here. A guest beside a vacancy wasn't tried, and a large one may lie lower there. Nor was it tried on the sites of the TaN or inside that, where it may lie lower. Relaxations ran to 0.015 eV/Å, looser than the program's default, on 3 k-points with a Gaussian smearing of 0.25 eV. Each energy is a single point on 18 k-points, at a smearing of 0.15 eV, with a search for lower electronic states, extrapolated to no smearing. In those the program solves a few k-points and interpolates to the rest, which isn't its default, and the search's trials take a coarser mesh. The other cells' meshes are about as dense. The other methods are such single points on r²SCAN's lowest structures, scaled to their own volume of CoSi: PBEsol (480 eV, lengths × 1.0007) and RPBE (480 eV, lengths × 1.0174). Neighbours are an element's atoms up to 1.25 times as far as its nearest. A segregation energy is a form's energy less that of the guest's lowest form in the perfect crystal, so a negative one means that the interface binds it. Whether the guest would dissolve or precipitate isn't tested.", "known_errors": "In our tests on 6 cases at interfaces, twice the area moved the lowest segregation energy by 0.04 eV on average (8% of the mean size, and at most 0.11 eV), and the change in the work of separation by 0.07 eV on average (8% of the mean size, and at most 0.18 eV). Harder searches on other potentials found a form over 0.05 eV lower, in the bulk or at the interface, in none of 20 random cases, and on the faces in 4 of 20. None of those tests had a compound wire or SiO2. ", "lab_check": "Too few measurements could be compared to pass or fail our segregation energies at interfaces. Against the only one, a loosely measured enthalpy at Al's interface with Al₂O₃, r²SCAN bound the guest too weakly, by 57% of the measured size.", "clean_interface": {"method": "r²SCAN", "surface_cells_of_wire_and_partner": [8, 21], "angle_between_their_shortest_lattice_vectors_deg": 0.0, "wire_strain_percent": 0, "partner_principal_strains_percent": [-0.5, -1.5], "wire_thickness_A": 11.5, "partner_thickness_A": 10.9, "wire_atoms_in_a_full_layer": 32, "wire_atoms_added_at_the_interface": 0, "wires_outer_layers": [{"atoms": 32, "spacing_from_the_partners_first_layer_A": 2.45}], "pairs_across_the_interface": {"Co-N": {"shortest_A": 3.55}, "Co-Ta": {"shortest_A": 2.39, "within_3.55_A": {"pairs_per_nm2": 27.3, "mean_A": 2.94}}, "Si-N": {"shortest_A": 3.57}, "Si-Ta": {"shortest_A": 2.43, "within_3.37_A": {"pairs_per_nm2": 27.3, "mean_A": 2.88}}}, "work_of_separation_J_m2": 4.14, "work_of_parting_one_layer_within_the_wire_J_m2": 3.03, "doubts": ["Some of these results are doubtful; see the notes after them."], "found_by": "learned potentials' searches over translations and the number of the wire's formula units, with the lowest forms relaxed in r²SCAN. The orientation and termination were chosen, and the interface was kept sharp.", "notes_on_the_results": {"doubts": ["It has an electronic state 0.25 eV a cell below the one in which it was relaxed."]}}, "doubts": ["Some of these results are doubtful; see the notes after them."], "in_the_perfect_crystal": [{"form": "in place of Si", "r²SCAN": {"site_without_the_guest": {"neighbours": "7 Co at a mean 2.35 Å and 6 Si at a mean 2.71 Å", "Voronoi_volume_A3": 10.6}, "guest_to_neighbours_A": {"Co": [2.31, 2.32, 2.32, 2.32, 2.41, 2.41, 2.41], "Si": [2.76, 2.76, 2.76, 2.77, 2.77, 2.77]}, "guest_Voronoi_volume_A3": 10.9, "largest_move_of_the_host_A": 0.06, "guest_Bader_charge_e": -0.19}}], "at_the_interface": [{"form": "in place of Si, 1.4 Å from the plane (the roomiest site)", "such_places_per_nm2": 0.65, "r²SCAN": {"site_without_the_guest": {"neighbours": "5 Co at a mean 2.39 Å, 4 Si at a mean 2.78 Å and 3 Ta at a mean 2.98 Å", "Voronoi_volume_A3": 12.7}, "guest_to_neighbours_A": {"Co": [2.32, 2.36, 2.38, 2.44, 2.74], "Si": [2.56, 2.61, 3.18, 3.19], "Ta": [2.66, 2.77, 3.17]}, "guest_Voronoi_volume_A3": 13.2, "largest_move_of_the_host_A": 0.09, "guest_Bader_charge_e": -0.47, "segregation_energy_eV": -0.63}}, {"form": "in place of Si, 1.3 Å from the plane", "such_places_per_nm2": 0.65, "r²SCAN": {"site_without_the_guest": {"neighbours": "5 Co at a mean 2.39 Å, 5 Si at a mean 2.87 Å and 3 Ta at a mean 2.90 Å", "Voronoi_volume_A3": 12.6}, "guest_to_neighbours_A": {"Co": [2.32, 2.36, 2.37, 2.44, 2.75], "Si": [2.63, 2.68, 3.15, 3.2, 3.28], "Ta": [2.66, 2.79, 2.92]}, "guest_Voronoi_volume_A3": 13.2, "largest_move_of_the_host_A": 0.08, "guest_Bader_charge_e": -0.53, "segregation_energy_eV": -0.61}}, {"form": "in place of Si, 1.3 Å from the plane", "such_places_per_nm2": 0.65, "r²SCAN": {"site_without_the_guest": {"neighbours": "5 Co at a mean 2.30 Å, 3 Si at a mean 2.54 Å and 1 Ta at a mean 2.43 Å", "Voronoi_volume_A3": 11.6}, "guest_to_neighbours_A": {"Co": [2.22, 2.28, 2.28, 2.3, 2.61], "Ta": [2.4], "Si": [2.51, 2.59, 2.76]}, "guest_Voronoi_volume_A3": 12.1, "largest_move_of_the_host_A": 0.1, "guest_Bader_charge_e": -0.42, "segregation_energy_eV": -0.58}}, {"form": "in place of Si, 1.1 Å from the plane", "such_places_per_nm2": 0.65, "r²SCAN": {"site_without_the_guest": {"neighbours": "5 Co at a mean 2.32 Å, 2 Ta at a mean 2.70 Å and 3 Si at a mean 2.62 Å", "Voronoi_volume_A3": 12.0}, "guest_to_neighbours_A": {"Co": [2.29, 2.32, 2.33, 2.41, 2.42], "Ta": [2.47, 2.88], "Si": [2.62, 2.73, 2.8]}, "guest_Voronoi_volume_A3": 12.5, "largest_move_of_the_host_A": 0.1, "guest_Bader_charge_e": -0.51, "segregation_energy_eV": -0.5}}, {"form": "in place of Si, 1.1 Å from the plane", "such_places_per_nm2": 0.65, "r²SCAN": {"site_without_the_guest": {"neighbours": "5 Co at a mean 2.36 Å, 3 Ta at a mean 2.79 Å and 3 Si at a mean 2.63 Å", "Voronoi_volume_A3": 12.0}, "guest_to_neighbours_A": {"Co": [2.35, 2.35, 2.37, 2.37, 2.5], "Ta": [2.47, 2.78], "Si": [2.6, 2.7, 2.84]}, "guest_Voronoi_volume_A3": 12.5, "largest_move_of_the_host_A": 0.11, "guest_Bader_charge_e": -0.57, "segregation_energy_eV": -0.5}}, {"form": "in place of Si, 1.4 Å from the plane", "such_places_per_nm2": 0.65, "r²SCAN": {"site_without_the_guest": {"neighbours": "6 Co at a mean 2.44 Å, 5 Si at a mean 2.84 Å and 3 Ta at a mean 3.00 Å", "Voronoi_volume_A3": 12.5}, "guest_to_neighbours_A": {"Co": [2.31, 2.31, 2.37, 2.55, 2.55], "Ta": [2.73, 2.9, 3.01], "Si": [2.8, 2.8, 3.03, 3.03, 3.1]}, "guest_Voronoi_volume_A3": 13.1, "largest_move_of_the_host_A": 0.08, "guest_Bader_charge_e": -0.44, "segregation_energy_eV": -0.48}}, {"form": "in place of Si, 3.4 Å from the plane (the tightest site)", "such_places_per_nm2": 0.65, "r²SCAN": {"site_without_the_guest": {"neighbours": "7 Co at a mean 2.33 Å and 6 Si at a mean 2.75 Å", "Voronoi_volume_A3": 10.4}, "guest_to_neighbours_A": {"Co": [2.23, 2.26, 2.26, 2.29, 2.42, 2.46, 2.5], "Si": [2.67, 2.72, 2.74, 2.81, 2.82, 3.12]}, "guest_Voronoi_volume_A3": 10.8, "largest_move_of_the_host_A": 0.14, "guest_Bader_charge_e": -0.17, "segregation_energy_eV": -0.1}}], "lowest_form": {"segregation_energy_eV": {"r²SCAN": -0.63, "PBEsol": -0.58, "RPBE": -0.61}, "agreement": "The methods agree on the sign. In r²SCAN, PBEsol and RPBE the interface binds the guest. They span 0.05 eV, or 8% of the largest."}, "cohesion": {"method": "The cell is parted between its two materials by 13 Å of vacuum, with a dipole correction, and relaxed. The change in the work of separation is the guest's energy on the faces less that in its lowest form at the interface (Rice and Wang's measure), so a positive one strengthens it and a negative one embrittles it. This is ideal brittle parting, with no plasticity, and it matters only as far as the guest gathers there. r²SCAN relaxed 6 forms on the faces, all but one from the potential. The two materials stay joined at the cell's second interface.", "lab_check": "This sort missed its lab check, of the sign of a guest's effect on adhesion. With the guest in the lowest form that counted on either face, r²SCAN (in some cases r²SCAN+rVV10) had the right sign in 12 of 13 cases where it lowers a measured adhesion, and in 6 of 11 where it raises one (3 of 11 before we found values on oxides' faces unsound, and stopped counting them). With the guest kept on the wire's face those were 9 of 13 and 9 of 11. Most of the measurements are loose, and a bare face can be far more reactive than a real one.", "doubts": ["Some of these results are doubtful; see the notes after them."], "with_the_guest_on_the_face_of_the_wire": {"form": "in place of Si, 0.3 Å beyond the outermost plane of the face of CoSi", "r²SCAN": {"site_without_the_guest": {"neighbours": "5 Co at a mean 2.35 Å and 3 Si at a mean 2.67 Å"}, "guest_to_neighbours_A": {"Co": [2.39, 2.4, 2.41, 2.52, 2.53], "Si": [2.81, 2.88, 2.9]}, "largest_move_of_the_host_A": 0.09, "guest_Bader_charge_e": -0.29, "change_in_work_function_eV": -0.02, "segregation_energy_eV": -1.72}, "change_in_work_of_separation_eV_per_guest": {"r²SCAN": -1.08, "PBEsol": -0.96, "RPBE": -0.99}, "at_this_coverage": {"r²SCAN": {"J_m2": -0.11, "percent_of_the_clean_work": -2.7}}, "agreement": "The methods agree on the sign. In r²SCAN, PBEsol and RPBE it lowers the work of this parting, which isn't the easiest. They span 0.12 eV, or 11% of the largest."}, "with_the_guest_on_the_face_of_the_other_material": {"form": "2.0 Å beyond the outermost plane of the face of TaN, with one Si site left empty on the other face", "r²SCAN": {"site_without_the_guest": {"neighbours": "5 Co at a mean 2.36 Å and 3 Si at a mean 2.66 Å"}, "guest_to_neighbours_A": {"Ta": [2.6, 2.61, 2.61], "N": [3.4]}, "largest_move_of_the_host_A": 0.14, "guest_Bader_charge_e": -0.92, "change_in_work_function_eV": 0.05, "segregation_energy_eV": -2.02}, "change_in_work_of_separation_eV_per_guest": {"r²SCAN": -1.39, "PBEsol": -0.53, "RPBE": -1.16}, "at_this_coverage": {"r²SCAN": {"J_m2": -0.14, "percent_of_the_clean_work": -3.5}}, "agreement": "The methods agree on the sign. In r²SCAN, PBEsol and RPBE it lowers the work of separation of the interface. They span 0.86 eV, or 62% of the largest."}, "notes_on_the_results": {"doubts": ["In r²SCAN and RPBE, on the faces, the cell without the guest is magnetic, which may be an artefact.", "The clean CoSi parts more easily within itself, so this isn't where the joint would break, and its own atoms may also gain by staying on the other face."]}}, "structure": {"about": "The lowest form at the interface, relaxed in r²SCAN, in Å, from the guest outwards. The interface is normal to z.", "cell": [[8.764, 0.0, 0.0], [-4.382, 17.529, 0.0], [-0.312, -1.051, 22.454]], "atoms": "As 0.00 0.00 0.00; Co 2.32 -0.09 0.03; Co 0.83 -2.10 -0.68; Co -2.38 0.04 0.03; Co 0.83 2.20 -0.63; Si -1.44 -2.12 0.00; Si -1.45 2.16 0.10; Ta 1.32 0.35 2.28; Co -1.31 1.28 -2.04; Ta -1.55 0.35 2.27; Ta -0.10 -2.26 2.22; Si 2.14 -0.86 -2.18; Si -2.14 -0.82 -2.22; Co -0.05 -0.89 -3.08; Si 0.80 1.33 -2.88; Ta -0.10 2.93 2.19; Si 3.14 2.02 0.04; Co 3.02 1.28 -2.10; N -0.13 1.20 3.71; Si 3.32 -2.09 -0.10; Co -1.27 -3.09 -2.06; Co -3.44 -2.11 -0.98; N 1.31 -1.32 3.71; Ta 2.74 -2.18 2.26; N -1.59 -1.37 3.64; Si -0.04 -4.22 -0.12; Co -3.51 2.22 -0.81; Si 0.81 -3.01 -2.88; Ta -3.07 -2.16 2.07; Si -0.01 4.40 -0.28; Si 4.39 -0.02 -0.83; Co -0.06 3.47 -2.89; Si 2.15 3.49 -2.02; Si -2.18 3.53 -2.03; Co 2.26 -4.07 0.10; Ta 2.80 2.91 2.36; Co 2.18 4.19 0.25; Ta -3.09 2.83 2.20; Ta 4.24 0.32 2.10; N 2.80 1.16 3.70; Co 2.12 0.05 -4.31; Co 3.05 -3.04 -2.15; Si -3.56 1.35 -2.95; Co -2.39 -4.20 0.08; Co -2.24 0.05 -4.32; Co -2.24 4.36 0.25; N -3.04 1.16 3.68; Si -1.36 2.18 -4.28; Si -1.36 -2.21 -4.35; Si 0.00 0.00 -5.18; Ta 1.33 0.33 5.13; N -0.11 -3.87 3.72; Ta -1.59 0.32 5.12; Co 4.32 -0.88 -3.07; N 1.32 3.70 3.74; Ta 1.32 -4.79 2.24; N -1.59 3.65 3.73; Ta -1.57 -4.72 2.29; Ta -0.13 -2.19 5.12; Si 3.00 2.18 -4.30; Co 0.86 2.25 -5.16; Co 0.87 -2.15 -5.21; Si 2.99 -2.19 -4.36; N 4.25 -1.34 3.63; Ta -0.13 2.83 5.15; Si 2.12 -5.15 -2.01; Si -2.18 -5.18 -2.05; Co -0.06 -5.25 -2.91; N 2.79 -3.89 3.66; Ta 1.35 5.43 2.27; Ta -1.60 5.35 2.40; Co -1.32 5.66 -1.84; N -3.06 -3.86 3.63; Si 4.35 -4.30 -0.74; Si -4.41 4.30 -0.41; Ta 2.79 -2.19 5.11; Ta -3.05 -2.19 5.07; Co -4.47 3.47 -2.90; Si 0.81 5.71 -2.71; Co 2.12 4.41 -4.13; Co 2.12 -4.34 -4.22; Co -2.26 4.42 -4.13; Co 0.83 -6.39 -0.49; Co -2.22 -4.36 -4.22; Ta 2.80 2.82 5.17; Si -1.44 -6.38 0.16; Ta -3.04 2.82 5.15; Co -3.52 2.23 -5.16; Co -3.50 -2.16 -5.21; Si 0.01 4.37 -5.00; N -0.13 1.15 6.58; Ta 4.24 -4.72 2.12; Si -0.02 -4.40 -5.08; Co 0.84 6.65 -0.55; Si 5.21 -3.03 -3.00; Co -1.31 1.33 -6.47; Si 4.38 -0.01 -5.18; Ta -4.51 0.32 5.09; Si -1.40 6.67 0.21; N 1.34 -1.36 6.56; N -1.60 -1.35 6.55; N -4.49 3.67 3.74; Si -2.18 -0.84 -6.57; Si 3.08 -6.27 0.13; Si 2.19 -0.84 -6.58; Ta 1.33 -4.70 5.15; Ta -1.59 -4.70 5.14; N 2.80 1.15 6.57; N -0.12 6.19 3.78; Si -3.58 5.71 -2.70; Co 3.06 1.33 -6.46; Co -1.31 -3.11 -6.47; Ta -4.50 5.32 2.22; N -3.05 1.15 6.57; Co 4.31 -5.25 -2.91; Co -0.06 -0.88 -7.43; Si 0.85 1.41 -7.33; Co -3.56 6.64 -0.53; N 1.33 -6.41 3.79; Ta 1.34 5.33 5.19; N -1.59 -6.40 3.73; Ta -0.11 -7.28 2.24; Ta -1.58 5.33 5.22; N -0.13 -3.87 6.58; Si -2.20 3.56 -6.41; N 1.34 3.65 6.61; N -1.59 3.65 6.62; Si 2.18 3.58 -6.51; Co 3.08 -3.10 -6.44; Co -1.30 -7.45 -1.86; N -3.04 6.14 3.81; Si -1.38 6.55 -4.09; Si 0.80 -7.39 -2.67; Si -1.38 -6.61 -4.14; N 4.25 -1.36 6.54; Si 0.81 -3.04 -7.31; Si -4.40 4.36 -5.01; Si 4.38 -4.40 -5.07; N 2.79 -3.86 6.57; Ta 2.76 -7.25 2.40; Co -0.05 3.57 -7.29; Ta 1.33 0.30 8.01; Ta 4.25 -4.69 5.11; Ta -0.11 7.85 2.21; Ta -1.59 0.31 8.03; N -3.05 -3.85 6.56; Co 3.04 -7.40 -1.89; Co -5.72 5.63 -1.88; Si -3.57 1.39 -7.32; Co 0.86 -6.54 -5.00; Ta -0.13 -2.19 7.99; Co 0.87 6.60 -4.96; Co 5.23 -6.44 -0.71; Si 2.98 -6.58 -4.14; Co -0.08 7.87 -2.75; Si 2.18 7.93 -1.90; Si -2.23 7.95 -1.89; Ta -0.13 2.81 8.03; N 4.25 -6.37 3.73; Si 2.17 -5.24 -6.40; Co -1.31 5.69 -6.26; Si -2.18 -5.27 -6.46; Co 4.33 -0.92 -7.40; Ta -3.06 7.76 2.29; Ta -4.50 5.33 5.19; Si -5.79 6.48 0.21; Si -0.04 -8.73 -0.20; Ta 2.79 -2.19 8.01; N -4.50 3.65 6.62; Ta -3.05 -2.18 7.99; Co 2.19 -8.57 0.29; Ta -0.13 -7.21 5.19; Co -2.23 0.12 -8.69; Co -3.53 6.59 -4.96; Ta 2.80 2.81 8.05; Co 3.05 5.69 -6.26; Co 2.18 0.12 -8.73; Co -0.09 -5.33 -7.31; Ta -3.04 2.82 8.06; N -0.13 6.16 6.66; Si -1.37 2.32 -8.76; Ta -4.51 0.31 8.00; Si 0.87 5.79 -7.17; Co -4.48 3.52 -7.33; N 1.33 -6.37 6.63; Si -1.37 -2.16 -8.95; N -1.59 -6.36 6.62; Ta 2.80 -7.21 5.21; N -5.97 6.15 3.77; Ta -0.12 7.83 5.20; Ta 1.33 -4.70 8.04; Ta 5.71 -7.16 2.24; Ta -1.59 -4.69 8.04; Co -4.46 7.86 -2.76; Si 0.01 0.16 -9.45; Si 5.19 -7.41 -2.75; Si 5.22 -3.08 -7.31; N -0.13 1.10 9.46; N -3.05 6.16 6.67; N 1.33 -1.38 9.40; Si -5.76 6.54 -4.10; N -1.60 -1.34 9.42; N -0.11 -8.89 3.80; Si 3.03 -2.28 -8.91; Si 4.35 -8.66 -0.43; Ta 1.34 5.32 8.08; Co 5.26 -6.54 -5.00; Si 3.03 2.28 -9.04; Co 0.84 -2.20 -9.53; Co 2.15 -4.37 -8.55; Co -1.33 -7.50 -6.24; Ta -1.59 5.32 8.13; Si -3.60 5.76 -7.13; Co 0.78 2.44 -9.51; Co -2.25 4.52 -8.46; Ta -3.04 7.82 5.23; N 2.78 1.12 9.43; Co 2.13 8.78 -4.04; Co -2.27 8.80 -4.02; Co 4.36 -5.31 -7.22; Co -2.22 -4.40 -8.67; Si -0.01 8.75 -4.88; N -3.04 1.15 9.48; N 2.80 -8.91 3.77; Co 2.16 4.58 -8.72; N 4.25 -6.36 6.61; Ta -5.94 7.86 2.38; Co 3.07 -7.48 -6.21; N 1.34 3.61 9.44; Ta 4.25 -4.69 8.01; N -0.13 -3.87 9.46; Si 0.75 -7.41 -7.07; N -1.58 3.64 9.51; Si -2.22 7.92 -6.22; Si 2.19 7.91 -6.33; Co -3.47 2.36 -9.49; Si 0.05 -4.46 -9.41; N 4.26 -1.36 9.43; Co -3.54 -2.33 -9.54; Si 4.41 -0.03 -9.46; Si -0.12 4.70 -9.33; Ta 5.71 -7.20 5.17; N 2.77 -3.84 9.43; Co -0.05 7.89 -7.06; N -3.04 -3.81 9.45; Ta -4.50 5.32 8.09; Co 6.47 -8.65 0.27; Ta -0.13 -7.20 8.08; Si -1.36 6.64 -8.44; N -5.96 6.16 6.65; Si -4.41 8.74 -4.89; Ta -0.12 -2.18 10.80; Ta 1.35 0.23 10.93; N -0.12 -8.87 6.66; N -4.50 3.61 9.50; Ta -1.60 0.33 11.01; Ta -5.97 7.83 5.22; Ta -0.08 2.76 10.83; N 5.71 -8.85 3.74; Ta 2.79 -7.20 8.11; Si 3.02 -6.62 -8.51; Ta -0.12 7.83 8.11; Si 4.33 -4.60 -9.37; Si -4.33 4.61 -9.37; Si -1.35 -6.60 -9.13; N -0.12 6.12 9.56; N 2.80 -8.87 6.67; Co 0.98 -6.58 -9.32; N -1.59 -6.31 9.49; N 1.32 -6.36 9.50; Co -4.49 7.84 -7.16; Ta -3.06 -2.09 10.92; Ta 2.78 -2.20 10.98; Si 5.24 -7.46 -7.10; Co 0.74 6.86 -9.31; Ta 2.78 2.73 10.99; Ta -3.04 7.82 8.15; Ta -4.53 0.33 10.84; Ta -3.04 2.84 11.00; N -3.04 6.15 9.59; Co -3.37 6.76 -9.28; Ta 1.37 -4.69 10.97; Ta -1.62 -4.59 11.01; N 4.25 -6.34 9.49; Ta 5.72 -7.18 8.07; Ta 1.35 5.22 10.98; Co -2.32 8.83 -8.26; Ta -1.56 5.27 11.11; Co 2.20 8.83 -8.51; N 5.72 -8.86 6.65; Ta 4.23 -4.60 10.82; Co 5.13 -6.74 -9.30; Si -0.29 8.82 -9.11; Si -5.73 6.74 -9.13; Ta -5.97 7.83 8.11; N -5.98 6.16 9.51; Ta -4.53 5.29 10.95; N -0.13 -8.88 9.58; Ta -0.16 -7.17 10.92; N 2.80 -8.86 9.59; Ta -0.10 7.84 10.95; Si -4.34 8.85 -9.22; Ta 2.80 -7.17 11.09; Ta -3.01 7.83 11.15; N 5.73 -8.82 9.52; Ta 5.72 -7.12 10.97; Ta -6.01 7.78 11.02"}, "notes_on_the_results": {"doubts": ["r²SCAN gives CoSi moments here that are probably that functional's error, and which have moved its values at such interfaces by up to about 30%. So the other methods are the better guide.", "In r²SCAN, at the interface, the cell without the guest is magnetic, which may be an artefact."]}, "run_times": ["relaxations with the learned potential PET-MAD, which propose the guest's sites, 3 runs (128 to 307 atoms): 115 to 670 s each on 16 vCPUs (AMD EPYC, Intel Xeon).", "r²SCAN relaxation, 2 runs (128 atoms): 131 to 212 s each on 8 vCPUs (AMD EPYC).", "r²SCAN single point, with a search for lower electronic states, in the DFT code, 3 runs (128 to 307 atoms): 32 to 782 s each on one H200.", "r²SCAN single point, with a search for lower electronic states, in the DFT code (128 atoms): 602 s on 16 vCPUs (AMD EPYC).", "PBEsol stresses of the perfect crystal, for its lattice, in the DFT code (8 atoms): 11 s on 16 vCPUs (AMD EPYC).", "PBEsol single point, with a search for lower electronic states, in the DFT code (128 atoms): 220 s on 16 vCPUs (AMD EPYC).", "PBEsol single point, with a search for lower electronic states, in the DFT code, 3 runs (128 to 307 atoms): 21 to 96 s each on one H200.", "RPBE stresses of the perfect crystal, for its lattice, in the DFT code (8 atoms): 11 s on 16 vCPUs (AMD EPYC).", "RPBE single point, with a search for lower electronic states, in the DFT code (128 atoms): 352 s on 16 vCPUs (AMD EPYC).", "RPBE single point, with a search for lower electronic states, in the DFT code, 5 runs (128 to 307 atoms): 24 to 137 s each on one H100.", "r²SCAN relaxation, 2 runs (307 atoms): 26 to 288 s each on one H200.", "r²SCAN relaxation, 7 runs (307 atoms): 800 to 3,013 s each on 16 vCPUs (AMD EPYC, Intel Xeon).", "r²SCAN relaxation, 14 runs (307 atoms): 22 to 386 s each on one H100.", "r²SCAN single point, with a search for lower electronic states, in the DFT code, 10 runs (307 atoms): 145 to 539 s each on one H100.", "PBEsol single point, with a search for lower electronic states, in the DFT code, 4 runs (307 atoms): 54 to 146 s each on one H100.", "RPBE single point, with a search for lower electronic states, in the DFT code, 2 runs (307 atoms): 68 to 130 s each on one H200."]}